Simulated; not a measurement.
{"formula": "MgIn2Ga9", "space_group": "P4/mmm", "property": "plasma frequency and Fermi velocity", "method": {"name": "r²SCAN", "program": "The DFT code and BoltzTraP2 26.3.1", "known_error": "In our tests on 28 metals, its plasma frequencies missed the measured ones by 13% in the median and were mostly too high, most of all in the magnets Fe and FeSn, at 1.7 and 2.6 times the measured."}, "notes": ["BoltzTraP2 interpolated the bands from 1467 irreducible k-points. The sums over the Fermi surface are at 300 K, without spin–orbit coupling. The plasma frequency is Drude's, unscreened. All electrons are taken to have one mean free path λ, which isn't calculated. Correlations that make electrons heavier are left out."], "caution": "The crystal's structure or ground state is in some doubt; see the notes after the results.", "structure": {"cell": {"a": 3.945, "c": 15.278}, "sites": [["Mg", "1a", 0, 0, 0], ["In", "2g", 0, 0, 0.2997], ["Ga", "1c", 0.5, 0.5, 0], ["Ga", "2e", 0, 0.5, 0.5], ["Ga", "2h", 0.5, 0.5, 0.3679], ["Ga", "4i", 0, 0.5, 0.145]], "relaxed_in": "r²SCAN", "starting_structure": "a calculated one from the Alexandria database"}, "values": {"plasma_frequency_eV": 8.31, "rms_fermi_velocity_1e5_m_per_s": 11.4, "resistivity_times_mean_free_path_1e-16_ohm_m2": 8.54, "lowest_plasma_frequency_eV": 7.01, "highest_plasma_frequency_eV": 8.88, "resistivity_times_mean_free_path_along_best_axis_1e-16_ohm_m2": 7.61, "resistivity_times_mean_free_path_along_worst_axis_1e-16_ohm_m2": 11.3}, "ground_state": {"method": "r²SCAN", "program": "dft", "energy_above_hull_meV_per_atom": 120, "magnetic_order": "none"}, "notes_on_the_results": {"notes": ["The plasma frequency is 8.88 eV in the ab plane and 7.01 along c, with a root mean square of 8.31. On their own k-mesh, these sums have 0.40 states per eV and atom at the Fermi level.", "The resistivity times λ is 7.61 × 10⁻¹⁶ Ω m² in the ab plane and 11.3 along c, with a harmonic mean of 8.54.", "The remaining notes are on the crystal's structure and ground state.", "The crystal's relaxation moved far from the starting structure.", "Started from a learned potential's guess instead, DFT relaxes the crystal into another form, with space group P4/mmm and 19.73 Å³ per atom, which is 12 meV per atom lower, and which the energy above the hull doesn't count."]}, "run_times": {"this_property": ["r²SCAN single point with band energies (12 atoms, 196 k-points, bands at 44 k-points): 23 s on 4 vCPUs (Intel Xeon).", "r²SCAN single point with band energies, 8 runs (12 atoms, 196 k-points): from 12 s (bands at 98 k-points) to 65 s (bands at 1,467 k-points) on 16 vCPUs (Intel Xeon), summing to 4.0 min.", "BoltzTraP2, band interpolation and Boltzmann transport, 5 runs (12 atoms, 12 bands): from 12 s (44 irreducible k-points) to 40 s (1,467 irreducible k-points) on 4 vCPUs (AMD EPYC), summing to 1.8 min.", "Together these used 73 vCPU-minutes."]}}